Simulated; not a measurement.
{"formula": "TaCr2", "space_group": "P6_3/mmc", "property": "relaxed structure and formation energy", "method": {"name": "r²SCAN", "program": "dft", "known_error": "On alloys and other crystals with few anions or none in our tests, it missed measured formation enthalpies by 0.05 eV per atom and volumes by 1.5% on average."}, "notes": ["A learned potential took the relaxation's first steps, and DFT finished it. No distortion of lower symmetry was looked for, except any that an order of spins or orbitals brings, so the crystal may be unstable against one.", "The values with spin–orbit coupling rest on a further run, with no atom moved. All the others leave it out.", "The hull is built from a list of measured and predicted phases of these elements, in the same method. Most of those were relaxed by a learned potential and then loosely by DFT, which in a few left the potential's cell as it was.", "In our tests the cohesive energies of 22 transition metals missed by 0.4 eV per atom on average, and a compound carries its elements' errors in proportion.", "The states at the Fermi level are averaged over about 0.1 eV.", "A label such as Cr1 counts that element's sites, in the structure's order.", "The formation energy is relative to bcc Ta and antiferromagnetic bcc Cr.", "A real form can lie above another if it is made at high pressure or temperature. DFT can also misrank two forms, as r²SCAN puts rutile above anatase, and hcp Co above bcc.", "r²SCAN puts the magnetic metals Cr, Fe and Co too low in energy beside many of their compounds, so one that has been made can seem unstable, most of all where that element is among its competing phases. In our tests, the formation energies of CoSb, Co₂P, Zr₂Co, HfCo₂, FeGe, FeSi and Cr₃Si lay about 0.1 to 0.2 eV per atom above measured ones, but those of Pt's alloys with Cr or Fe (CrPt₃, FePt, FePt₃ and Fe₃Pt) lay about as far below."], "values": {"formation_energy_eV_per_atom": 0.069, "energy_above_hull_meV_per_atom": 72, "cohesive_energy_eV_per_atom": 4.91, "band_gap_eV": 0.0, "states_at_fermi_level_per_eV_per_atom": 0.76, "unenhanced_sommerfeld_coefficient_mJ_per_K2_per_mol_of_atoms": 1.8, "density_g_per_cm3": 11.53, "volume_Å3_per_atom": 13.68, "magnetic_order": "none", "formation_energy_with_spin_orbit_eV_per_atom": 0.064, "band_gap_with_spin_orbit_eV": 0.0, "states_at_fermi_level_with_spin_orbit_per_eV_per_atom": 0.79, "dimensions_of_bonding": 3, "is_polar": false, "nearest_neighbours_Å": {"Cr–Cr": 2.39, "Ta–Cr": 2.84}, "neighbours": {"Ta": "12 Cr (3 at 2.84, 3 at 2.85 and 6 at 2.87 Å) and 4 Ta (3 at 2.97 and 1 at 3.04 Å)", "Cr1": "6 Cr at 2.46 Å and 6 Ta at 2.85 Å [icosahedron]", "Cr2": "6 Cr (2 at 2.39, 2 at 2.46 and 2 at 2.48 Å) and 6 Ta (2 at 2.84 and 4 at 2.87 Å) [icosahedron]"}, "lowest_mixture_of_other_formulas": [{"formula": "Cr", "share_of_atoms": 0.667}, {"formula": "Ta", "space_group": "P-42_1m", "share_of_atoms": 0.333, "formation_energy_eV_per_atom": -0.01, "lies_below_the_elements_reference": true, "structure_is_from": "the Materials Project"}], "energy_above_that_mixture_meV_per_atom": 72}, "measured": ["Measured at an unlisted temperature: a = 4.925 Å and c = 8.062 Å (Transactions of the American Institute of Mining, Metallurgical and Petroleum Engineers 194, 72, 1952; COD 1527318). The relaxed volume is 3.1% smaller. In the measured cell, the relaxed fractional coordinates put every atom within 0.03 Å of its measured place.", "The measured melting point is 2293 K, from an assessed phase diagram (assessed by Jiang et al., International Journal of Materials Research, 2019).", "Measured: density 11.2 g/cm³ (C14).", "Measured on TaCr2 (cubic, Fd-3m): formation enthalpy -27 kJ/mol (298 K).", "Measured on Cr2Ta (phase not stated): formation enthalpy -27 kJ/mol.", "Measured on TaCr2 (Fd-3m): formation enthalpy -27 kJ/mol (at 298 K, from earlier thermochemical measurements).", "Measured: volume 14.11 Å³/atom (diffraction)."], "structure": {"cell": {"a": 4.869, "c": 7.995}, "sites": [["Ta", "4f", "1/3", "2/3", 0.06], ["Cr", "2a", 0, 0, 0], ["Cr", "6h", 0.8302, 0.6604, 0.25]], "relaxed_in": "r²SCAN", "before_relaxation": {"source": "a measured one from the Crystallography Open Database", "space_group": "P6_3/mmc", "cell": {"a": 4.925, "c": 8.062}, "sites": [["Ta", "4f", "1/3", "2/3", 0.063], ["Cr", "2a", 0, 0, 0], ["Cr", "6h", 0.833, 0.666, 0.25]]}}, "notes_on_the_results": {"notes": ["Another structure of this formula, one from the Materials Project in space group Fd-3m, lies 12 meV per atom below the crystal. That structure has a formation energy of 0.057 eV per atom and 13.7 Å³ per atom, and is listed with 6 atoms in its primitive cell. On its own mesh of k-points, that structure's gap is zero in r²SCAN. The Materials Project or the COD lists a sample in that space group.", "The relaxed crystal is itself among the listed phases, one from the Materials Project, and the Materials Project or the COD lists a sample in its space group.", "No lower state came from starting with parallel or opposed spins."]}, "run_times": {"relaxation_and_ground_state": ["r²SCAN single point, 17 runs (12 atoms): from 9 s (294 k-points, light settings) to 6.9 min (240 k-points, spin-polarised, light settings) on 4 vCPUs, summing to 40 min.", "r²SCAN single point, 9 runs (spin-polarised, light settings): from 30 s (24 atoms, 147 k-points) to 2.9 min (24 atoms, 160 k-points) on 16 vCPUs (AMD EPYC), summing to 11 min.", "r²SCAN relaxation, 5 runs: from 16 s (12 atoms, 320 k-points, 7 steps) to 3.2 min (24 atoms, 108 k-points, spin-polarised, 8 steps) on 16 vCPUs, summing to 9.6 min.", "r²SCAN single point with band energies (12 atoms, 320 k-points, bands at 138 k-points): 7 s on 16 vCPUs (AMD EPYC).", "r²SCAN single point with density of states (12 atoms, 144 k-points, 1,152-point k-mesh for the density of states): 15 s on 4 vCPUs (AMD EPYC).", "r²SCAN+SOC single point with density of states (12 atoms, 144 k-points, 1,152-point k-mesh for the density of states): 76 s on 16 vCPUs (AMD EPYC).", "Together these used 8.6 vCPU-hours."]}}